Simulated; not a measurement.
{"formula": "SrCd3Br8", "space_group": "R-3m", "property": "effective masses", "method": {"name": "r²SCAN+rVV10 without spin–orbit coupling or phonons, as the bare bands' conductivity masses, averaged over each edge's carriers at 300 K", "program": "The DFT code and BoltzTraP2 26.3.1", "known_error": "In our tests against HSE06 with spin–orbit coupling, r²SCAN's mean masses were 8% off for the electrons of 12 semiconductors and 13% off for the holes of nine, which were mostly too light."}, "notes": ["A carrier's mass is the harmonic mean over directions.", "The distance to the next band is the least at one k-point, among the states within 0.1 eV of the edge.", "Coordinates of k are in the reciprocal axes of the conventional cell.", "The remaining notes are on the crystal's structure and ground state.", "The gap of a halide in r²SCAN+rVV10 is typically 25 to 35% too narrow, by our tests."], "values": {"electron_mass_mₑ": 0.33, "electron_masses_by_direction_mₑ": {"in the ab plane": 0.32, "along c": 0.35}, "electron_density_of_states_mass_mₑ": 0.32, "effective_density_of_conduction_states_at_300_K_per_cm3": 4.6e+18, "conduction_bottom_at": "Γ", "distance_to_the_next_conduction_band_eV": 0.57, "hole_mass_mₑ": 2.3, "hole_masses_by_direction_mₑ": {"in the ab plane": 3.8, "along c": 1.3}, "hole_density_of_states_mass_mₑ": 14, "effective_density_of_valence_states_at_300_K_per_cm3": 1.3e+21, "valence_top_at": "near k = (0.16, 0.42, 1)", "distance_to_the_next_valence_band_eV": 0.0}, "structure": {"cell": {"a": 8.217, "c": 18.88}, "sites": [["Sr", "3a", 0, 0, 0], ["Cd", "9e", 0.5, 0, 0], ["Br", "6c", 0, 0, 0.2513], ["Br", "18h", 0.155, 0.845, 0.5827]], "relaxed_in": "r²SCAN+rVV10", "starting_structure": "a calculated one from the Alexandria database"}, "ground_state": {"method": "r²SCAN+rVV10", "program": "dft", "energy_above_hull_meV_per_atom": 38, "magnetic_order": "none"}, "notes_on_the_results": {"notes": ["The valence band comes within 0.02 eV of its top at Γ too."]}, "run_times": {"this_property": ["r²SCAN+rVV10 single point with band energies, 2 runs (12 atoms, 3×3×3 k-mesh): 14 s (bands at 1 k-point) and 24 s (bands at 26 k-points) on 4 vCPUs (Intel Xeon).", "r²SCAN+rVV10 single point with band energies, 5 runs (12 atoms, 3×3×3 k-mesh): from 14 s to 29 s (both of those: bands at 320 k-points) on 16 vCPUs (Intel Xeon), summing to 93 s.", "BoltzTraP2, band interpolation and Boltzmann transport (12 atoms, 10 bands, 541 irreducible k-points): 19 s on 4 vCPUs (AMD EPYC).", "Together these used 29 vCPU-minutes."]}}